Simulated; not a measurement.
{"material": "amorphous Al₀.₇Hf₀.₃O₁N₀.₄₃ on 4H-SiC", "family": "amorphous insulators on GaN and silicon carbide", "design": {"channel": "4H-SiC", "host": "Al", "guest": "Hf", "share": 0.3, "nitrogen": 0.3}, "what": "one periodic stack of amorphous Al₀.₇Hf₀.₃O₁N₀.₄₃ and 4H-SiC(0001), with two interfaces", "formula": "Al33Hf14C120H24N23O55Si120", "method": "Quenched from the melt with the learned potential PET-MAD, and partly relaxed in r²SCAN with the channel's inner planes held. The barriers use this stack's line-up, HSE06 edges for the channel, and dielectric-dependent PBE0 edges for the vibrating glass. The channel is two mirrored halves, whose backs are capped with hydrogen and face each other across a gap.", "check_against_measurements": {"summary": "Barriers for holes were compared with 18 photoemission values from three groups, mostly of simple oxides on GaN. A change of insulator within one group's values was 0.63 eV off, against 1.03 eV for predicting no change, but among the metal oxides alone it was hardly better than predicting no change. Barriers for electrons failed the same check (1.6 eV off, no better than no change), and oxynitrides, the interface's own dipole and the other properties are unchecked.", "properties": {"barrier for holes": {"bar": "missed, with an error in a change of 0.63 eV, where 0.5 was allowed and predicting no change gives 1.03", "least_change_taken_as_resolved": "0.65 eV"}}, "failed": {"barrier for electrons": "an error in a change of 1.63 eV, against a bar of 0.50 and 1.60 for predicting no change"}}, "known_limit": "Against 12 measured cases on GaN and SiC, ten of this method's conduction edges were within about 0.8 eV, as often high as low. MgO's was about 3 eV too low, and that of an oxide of Al and Ti 1.5 eV too high. So a change in the barrier for electrons between insulators was no better than predicting none.", "caveats": ["By our own rule, a cell is partly crystallised if its cations' strongest Bragg peak is over half a perfect crystal's. Glassy ones have 0.15 to 0.4 of it, and some lie between.", "The hybrid's gaps of these glasses can miss those of real films by about 2 eV either way. Silica's is 9.9 eV against a measured 8.9 (Afanas'ev and Stesmans, 2000), and MgO's barriers on GaN are 2.3 eV for holes and 0.1 for electrons, against a measured 1.2 and 2.8 (Supardan and colleagues, 2019)."], "against_photoemission": "This very pair wasn't compared. In the check's Al₂Hf₂O₇ on 4H-SiC, the insulator's conduction edge over the channel's valence edge is 0.24 eV below one group's measured value, and the barrier for holes is 1.01 eV above one group's measured value. Nitrogen moves the valence edge, and this design may miss by another amount.", "quench_ps": 13.8, "partly_crystallised": false, "strongest_bragg_peak_of_the_cations": 0.427, "barriers_ev": {"electrons": 0.173, "holes": 1.751}, "r2scan_gap_at_one_k_point_ev": 2.772, "largest_force_left_ev_angstrom": 0.115, "structure_from_learned_potential": {"lattice_angstrom": [[9.228, 5.328, 0.0], [-9.228, 5.328, 0.0], [0.0, 0.0, 44.78]], "sites_fractional": [["Si", 1.0, 0.5083, 0.6122], ["Si", 0.1632, 0.839, 0.6119], ["Si", 0.9958, 0.0025, 0.6114], ["Si", 0.1617, 0.3406, 0.6113], ["Si", 0.3348, 0.6693, 0.6129], ["Si", 0.3291, 0.1725, 0.6132], ["Si", 0.5008, 0.5026, 0.6097], ["Si", 0.6677, 0.8414, 0.6111], ["Si", 0.4975, 0.0045, 0.6142], ["Si", 0.6652, 0.3387, 0.6126], ["Si", 0.8317, 0.6721, 0.6107], ["Si", 0.833, 0.178, 0.6144], ["C", 0.1693, 0.6738, 0.5986], ["C", 0.3317, 0.0055, 0.5992], ["C", 0.1633, 0.1716, 0.5986], ["C", 0.3329, 0.5034, 0.5977], ["C", 0.4992, 0.8385, 0.5989], ["C", 0.4981, 0.3345, 0.5979], ["C", 0.6664, 0.6729, 0.5972], ["C", 0.8328, 0.0088, 0.5984], ["C", 0.6635, 0.1708, 0.5991], ["C", 0.831, 0.5047, 0.5981], ["C", 0.9978, 0.8367, 0.5971], ["C", 0.9974, 0.34, 0.5978], ["Si", 0.1674, 0.668, 0.5561], ["Si", 0.3334, 0.0011, 0.5563], ["Si", 0.1661, 0.1675, 0.556], ["Si", 0.333, 0.5007, 0.5555], ["Si", 0.4996, 0.8344, 0.5561], ["Si", 0.4996, 0.3327, 0.5557], ["Si", 0.6669, 0.668, 0.5552], ["Si", 0.8333, 0.0021, 0.556], ["Si", 0.6659, 0.1671, 0.5565], ["Si", 0.8329, 0.5005, 0.5558], ["Si", 0.9998, 0.8336, 0.5553], ["Si", 0.999, 0.334, 0.5559], ["C", 0.1667, 0.5, 0.5418], ["C", 0.3333, 0.8333, 0.5418], ["C", 0.1667, 1.0, 0.5418], ["C", 0.3333, 0.3333, 0.5418], ["C", 0.5, 0.6667, 0.5418], ["C", 0.5, 0.1667, 0.5418], ["C", 0.6667, 0.5, 0.5418], ["C", 0.8333, 0.8333, 0.5418], ["C", 0.6667, 1.0, 0.5418], ["C", 0.8333, 0.3333, 0.5418], ["C", 0.0, 0.6667, 0.5418], ["C", 0.0, 0.1667, 0.5418], ["Si", 0.1667, 0.5, 0.4995], ["Si", 0.3333, 0.8333, 0.4995], ["Si", 0.1667, 1.0, 0.4995], ["Si", 0.3333, 0.3333, 0.4995], ["Si", 0.5, 0.6667, 0.4995], ["Si", 0.5, 0.1667, 0.4995], ["Si", 0.6667, 0.5, 0.4995], ["Si", 0.8333, 0.8333, 0.4995], ["Si", 0.6667, 1.0, 0.4995], ["Si", 0.8333, 0.3333, 0.4995], ["Si", 0.0, 0.6667, 0.4995], ["Si", 0.0, 0.1667, 0.4995], ["C", 0.1667, 0.6667, 0.4854], ["C", 0.3333, 0.0, 0.4854], ["C", 0.1667, 0.1667, 0.4854], ["C", 0.3333, 0.5, 0.4854], ["C", 0.5, 0.8333, 0.4854], ["C", 0.5, 0.3333, 0.4854], ["C", 0.6667, 0.6667, 0.4854], ["C", 0.8333, 0.0, 0.4854], ["C", 0.6667, 0.1667, 0.4854], ["C", 0.8333, 0.5, 0.4854], ["C", 0.0, 0.8333, 0.4854], ["C", 0.0, 0.3333, 0.4854], ["Si", 0.1667, 0.6667, 0.4433], ["Si", 0.3333, 0.0, 0.4433], ["Si", 0.1667, 0.1667, 0.4433], ["Si", 0.3333, 0.5, 0.4433], ["Si", 0.5, 0.8333, 0.4433], ["Si", 0.5, 0.3333, 0.4433], ["Si", 0.6667, 0.6667, 0.4433], ["Si", 0.8333, 0.0, 0.4433], ["Si", 0.6667, 0.1667, 0.4433], ["Si", 0.8333, 0.5, 0.4433], ["Si", 0.0, 0.8333, 0.4433], ["Si", 0.0, 0.3333, 0.4433], ["C", 1.0, 0.5, 0.4294], ["C", 0.1667, 0.8333, 0.4294], ["C", 0.0, 0.0, 0.4294], ["C", 0.1667, 0.3333, 0.4294], ["C", 0.3333, 0.6667, 0.4294], ["C", 0.3333, 0.1667, 0.4294], ["C", 0.5, 0.5, 0.4294], ["C", 0.6667, 0.8333, 0.4294], ["C", 0.5, 1.0, 0.4294], ["C", 0.6667, 0.3333, 0.4294], ["C", 0.8333, 0.6667, 0.4294], ["C", 0.8333, 0.1667, 0.4294], ["Si", 1.0, 0.5, 0.3871], ["Si", 0.1667, 0.8333, 0.3871], ["Si", 0.0, 0.0, 0.3871], ["Si", 0.1667, 0.3333, 0.3871], ["Si", 0.3333, 0.6667, 0.3871], ["Si", 0.3333, 0.1667, 0.3871], ["Si", 0.5, 0.5, 0.3871], ["Si", 0.6667, 0.8333, 0.3871], ["Si", 0.5, 1.0, 0.3871], ["Si", 0.6667, 0.3333, 0.3871], ["Si", 0.8333, 0.6667, 0.3871], ["Si", 0.8333, 0.1667, 0.3871], ["C", 0.1667, 0.6667, 0.373], ["C", 0.3333, 0.0, 0.373], ["C", 0.1667, 0.1667, 0.373], ["C", 0.3333, 0.5, 0.373], ["C", 0.5, 0.8333, 0.373], ["C", 0.5, 0.3333, 0.373], ["C", 0.6667, 0.6667, 0.373], ["C", 0.8333, 0.0, 0.373], ["C", 0.6667, 0.1667, 0.373], ["C", 0.8333, 0.5, 0.373], ["C", 0.0, 0.8333, 0.373], ["C", 0.0, 0.3333, 0.373], ["H", 0.1667, 0.6667, 0.3491], ["H", 0.3333, 0.0, 0.3491], ["H", 0.1667, 0.1667, 0.3491], ["H", 0.3333, 0.5, 0.3491], ["H", 0.5, 0.8333, 0.3491], ["H", 0.5, 0.3333, 0.3491], ["H", 0.6667, 0.6667, 0.3491], ["H", 0.8333, 0.0, 0.3491], ["H", 0.6667, 0.1667, 0.3491], ["H", 0.8333, 0.5, 0.3491], ["H", 0.0, 0.8333, 0.3491], ["H", 0.0, 0.3333, 0.3491], ["Si", 0.0041, 0.5047, 0.0007], ["Si", 0.1691, 0.8363, 0.0009], ["Si", 0.0076, 0.0055, 0.9981], ["Si", 0.1741, 0.3361, 0.0007], ["Si", 0.3391, 0.6697, 0.0006], ["Si", 0.3395, 0.1671, 0.0008], ["Si", 0.5056, 0.5034, 0.9989], ["Si", 0.6704, 0.8344, 0.9995], ["Si", 0.5033, 0.9976, 0.0015], ["Si", 0.6697, 0.3291, 0.9982], ["Si", 0.8336, 0.6685, 0.9997], ["Si", 0.8424, 0.1743, 0.9985], ["C", 0.1713, 0.6692, 0.0143], ["C", 0.3379, 0.0006, 0.0147], ["C", 0.1718, 0.169, 0.0147], ["C", 0.3389, 0.503, 0.0137], ["C", 0.5042, 0.8333, 0.0146], ["C", 0.5062, 0.3366, 0.013], ["C", 0.668, 0.6686, 0.0145], ["C", 0.8382, 0.0037, 0.012], ["C", 0.6715, 0.166, 0.0139], ["C", 0.8346, 0.4996, 0.0131], ["C", 0.002, 0.8363, 0.0135], ["C", 0.0067, 0.3381, 0.0139], ["Si", 0.1674, 0.667, 0.0564], ["Si", 0.3341, 0.0003, 0.0565], ["Si", 0.1671, 0.1667, 0.0563], ["Si", 0.3345, 0.5004, 0.0562], ["Si", 0.5008, 0.8331, 0.0565], ["Si", 0.5016, 0.3345, 0.0557], ["Si", 0.6665, 0.6668, 0.0562], ["Si", 0.8342, 0.0007, 0.0553], ["Si", 0.6678, 0.1667, 0.056], ["Si", 0.8331, 0.4997, 0.0557], ["Si", 0.0001, 0.8343, 0.0558], ["Si", 0.0009, 0.334, 0.0562], ["C", 0.1667, 0.5, 0.0702], ["C", 0.3333, 0.8333, 0.0702], ["C", 0.1667, 1.0, 0.0702], ["C", 0.3333, 0.3333, 0.0702], ["C", 0.5, 0.6667, 0.0702], ["C", 0.5, 0.1667, 0.0702], ["C", 0.6667, 0.5, 0.0702], ["C", 0.8333, 0.8333, 0.0702], ["C", 0.6667, 1.0, 0.0702], ["C", 0.8333, 0.3333, 0.0702], ["C", 0.0, 0.6667, 0.0702], ["C", 0.0, 0.1667, 0.0702], ["Si", 0.1667, 0.5, 0.1125], ["Si", 0.3333, 0.8333, 0.1125], ["Si", 0.1667, 1.0, 0.1125], ["Si", 0.3333, 0.3333, 0.1125], ["Si", 0.5, 0.6667, 0.1125], ["Si", 0.5, 0.1667, 0.1125], ["Si", 0.6667, 0.5, 0.1125], ["Si", 0.8333, 0.8333, 0.1125], ["Si", 0.6667, 1.0, 0.1125], ["Si", 0.8333, 0.3333, 0.1125], ["Si", 0.0, 0.6667, 0.1125], ["Si", 0.0, 0.1667, 0.1125], ["C", 0.1667, 0.6667, 0.1265], ["C", 0.3333, 0.0, 0.1265], ["C", 0.1667, 0.1667, 0.1265], ["C", 0.3333, 0.5, 0.1265], ["C", 0.5, 0.8333, 0.1265], ["C", 0.5, 0.3333, 0.1265], ["C", 0.6667, 0.6667, 0.1265], ["C", 0.8333, 0.0, 0.1265], ["C", 0.6667, 0.1667, 0.1265], ["C", 0.8333, 0.5, 0.1265], ["C", 0.0, 0.8333, 0.1265], ["C", 0.0, 0.3333, 0.1265], ["Si", 0.1667, 0.6667, 0.1687], ["Si", 0.3333, 0.0, 0.1687], ["Si", 0.1667, 0.1667, 0.1687], ["Si", 0.3333, 0.5, 0.1687], ["Si", 0.5, 0.8333, 0.1687], ["Si", 0.5, 0.3333, 0.1687], ["Si", 0.6667, 0.6667, 0.1687], ["Si", 0.8333, 0.0, 0.1687], ["Si", 0.6667, 0.1667, 0.1687], ["Si", 0.8333, 0.5, 0.1687], ["Si", 0.0, 0.8333, 0.1687], ["Si", 0.0, 0.3333, 0.1687], ["C", 1.0, 0.5, 0.1826], ["C", 0.1667, 0.8333, 0.1826], ["C", 0.0, 0.0, 0.1826], ["C", 0.1667, 0.3333, 0.1826], ["C", 0.3333, 0.6667, 0.1826], ["C", 0.3333, 0.1667, 0.1826], ["C", 0.5, 0.5, 0.1826], ["C", 0.6667, 0.8333, 0.1826], ["C", 0.5, 1.0, 0.1826], ["C", 0.6667, 0.3333, 0.1826], ["C", 0.8333, 0.6667, 0.1826], ["C", 0.8333, 0.1667, 0.1826], ["Si", 1.0, 0.5, 0.2249], ["Si", 0.1667, 0.8333, 0.2249], ["Si", 0.0, 0.0, 0.2249], ["Si", 0.1667, 0.3333, 0.2249], ["Si", 0.3333, 0.6667, 0.2249], ["Si", 0.3333, 0.1667, 0.2249], ["Si", 0.5, 0.5, 0.2249], ["Si", 0.6667, 0.8333, 0.2249], ["Si", 0.5, 1.0, 0.2249], ["Si", 0.6667, 0.3333, 0.2249], ["Si", 0.8333, 0.6667, 0.2249], ["Si", 0.8333, 0.1667, 0.2249], ["C", 0.1667, 0.6667, 0.239], ["C", 0.3333, 0.0, 0.239], ["C", 0.1667, 0.1667, 0.239], ["C", 0.3333, 0.5, 0.239], ["C", 0.5, 0.8333, 0.239], ["C", 0.5, 0.3333, 0.239], ["C", 0.6667, 0.6667, 0.239], ["C", 0.8333, 0.0, 0.239], ["C", 0.6667, 0.1667, 0.239], ["C", 0.8333, 0.5, 0.239], ["C", 0.0, 0.8333, 0.239], ["C", 0.0, 0.3333, 0.239], ["H", 0.1667, 0.6667, 0.2629], ["H", 0.3333, 0.0, 0.2629], ["H", 0.1667, 0.1667, 0.2629], ["H", 0.3333, 0.5, 0.2629], ["H", 0.5, 0.8333, 0.2629], ["H", 0.5, 0.3333, 0.2629], ["H", 0.6667, 0.6667, 0.2629], ["H", 0.8333, 0.0, 0.2629], ["H", 0.6667, 0.1667, 0.2629], ["H", 0.8333, 0.5, 0.2629], ["H", 0.0, 0.8333, 0.2629], ["H", 0.0, 0.3333, 0.2629], ["N", 0.6218, 0.6621, 0.8436], ["Al", 0.686, 0.5296, 0.8434], ["Hf", 0.6867, 0.0286, 0.6783], ["O", 0.4802, 0.5808, 0.7481], ["Al", 0.3625, 0.9881, 0.8154], ["O", 0.8605, 0.3604, 0.8149], ["N", 0.1933, 0.6007, 0.7547], ["Hf", 0.6487, 0.7823, 0.7264], ["O", 0.5634, 0.0729, 0.8127], ["N", 0.1787, 0.7021, 0.6937], ["N", 0.7821, 0.7333, 0.7546], ["O", 0.7297, 0.183, 0.8667], ["O", 0.4983, 0.1592, 0.7532], ["Al", 0.1438, 0.1027, 0.8182], ["Al", 0.6834, 0.3043, 0.8851], ["Hf", 0.6218, 0.6337, 0.7851], ["Al", 0.151, 0.5249, 0.6727], ["O", 0.1564, 0.2678, 0.8067], ["Al", 0.6634, 0.7306, 0.8842], ["Hf", 0.2903, 0.1008, 0.7491], ["N", 0.5779, 0.3594, 0.8625], ["Al", 0.8982, 0.6245, 0.8933], ["O", 0.6632, 0.0335, 0.9202], ["O", 0.3477, 0.6783, 0.9629], ["O", 0.1323, 0.1378, 0.6951], ["O", 0.0104, 0.4014, 0.7009], ["O", 0.7585, 0.9232, 0.8718], ["Al", 0.1476, 0.2585, 0.8828], ["O", 0.1451, 0.8759, 0.7554], ["N", 0.4823, 0.8423, 0.7094], ["Al", 0.0035, 0.7478, 0.8252], ["Al", 0.9012, 0.1198, 0.7694], ["Al", 0.0125, 0.4439, 0.7394], ["O", 0.8141, 0.6675, 0.9644], ["O", 0.6767, 0.8453, 0.6485], ["O", 0.8639, 0.2065, 0.9624], ["N", 0.4895, 0.9975, 0.6537], ["N", 0.6338, 0.8312, 0.793], ["N", 0.3418, 0.6598, 0.6521], ["Al", 0.5313, 0.8456, 0.9362], ["Al", 0.8248, 0.8323, 0.6704], ["Al", 0.0044, 0.6786, 0.6749], ["N", 0.9759, 0.8982, 0.8134], ["O", 0.3223, 0.3092, 0.7455], ["O", 0.6639, 0.2989, 0.9622], ["Al", 0.983, 0.0083, 0.7151], ["Hf", 0.7879, 0.9046, 0.8264], ["Al", 0.8353, 0.4722, 0.7887], ["O", 0.1811, 0.1444, 0.8577], ["N", 0.7685, 0.6714, 0.9053], ["O", 0.5362, 0.3639, 0.7], ["N", 0.805, 0.9539, 0.701], ["Hf", 0.3889, 0.2088, 0.8801], ["N", 0.8666, 0.1189, 0.8146], ["O", 0.1905, 0.3343, 0.9636], ["O", 0.3673, 0.86, 0.7852], ["Hf", 0.253, 0.4302, 0.7705], ["Hf", 0.2792, 0.7989, 0.7315], ["O", 0.1692, 0.828, 0.9648], ["O", 0.1485, 0.8441, 0.649], ["Al", 0.2405, 0.2842, 0.672], ["O", 0.6832, 0.2008, 0.7017], ["N", 0.2747, 0.2666, 0.9123], ["O", 0.9687, 0.2096, 0.8972], ["O", 0.2758, 0.4325, 0.8693], ["Hf", 0.1855, 0.6932, 0.9374], ["O", 0.8261, 0.6779, 0.6485], ["Al", 0.7396, 0.1816, 0.8273], ["Hf", 0.3878, 0.5773, 0.84], ["Al", 0.4715, 0.6113, 0.67], ["Al", 0.5681, 0.9539, 0.7842], ["O", 0.6577, 0.8215, 0.9624], ["N", 0.0222, 0.3167, 0.7655], ["O", 0.5316, 0.189, 0.9088], ["N", 0.3065, 0.0223, 0.7056], ["O", 0.1604, 0.3553, 0.6484], ["O", 0.0139, 0.5169, 0.9635], ["Al", 0.3639, 0.8203, 0.6741], ["Al", 0.1961, 0.1749, 0.9482], ["O", 0.1828, 0.5239, 0.8131], ["Hf", 0.29, 0.827, 0.8738], ["O", 0.2852, 0.0869, 0.7996], ["O", 0.371, 0.8408, 0.9149], ["O", 0.032, 0.032, 0.962], ["O", 0.5131, 0.5027, 0.6462], ["Al", 0.1541, 0.9949, 0.673], ["N", 0.0021, 0.5196, 0.6497], ["N", 0.0095, 0.0392, 0.7549], ["O", 0.8824, 0.6252, 0.8525], ["O", 0.6648, 0.3504, 0.6501], ["O", 0.9872, 0.9811, 0.6478], ["O", 0.9879, 0.8498, 0.6931], ["O", 0.5085, 0.5183, 0.9615], ["O", 0.3359, 0.1604, 0.9647], ["Al", 0.8554, 0.3671, 0.6742], ["O", 0.8485, 0.4308, 0.9034], ["O", 0.8212, 0.3971, 0.7524], ["O", 0.7135, 0.0843, 0.759], ["N", 0.3144, 0.1737, 0.6523], ["O", 0.4131, 0.496, 0.8016], ["O", 0.7021, 0.5059, 0.8038], ["Al", 0.9693, 0.859, 0.768], ["O", 0.5055, 0.9837, 0.9644], ["Al", 0.6773, 0.5093, 0.6752], ["Al", 0.6758, 0.2176, 0.7417], ["Al", 0.5909, 0.1379, 0.9411], ["Hf", 0.3461, 0.4925, 0.9278], ["O", 0.9964, 0.6407, 0.7935], ["Al", 0.6798, 0.6692, 0.9413], ["Hf", 0.4725, 0.164, 0.6805], ["O", 0.3351, 0.4533, 0.6926], ["O", 0.1917, 0.8012, 0.8287], ["Hf", 0.9652, 0.3606, 0.9302], ["O", 0.3654, 0.0264, 0.8576], ["O", 0.401, 0.7609, 0.8523], ["O", 0.0938, 0.7239, 0.8975], ["Al", 0.7821, 0.0782, 0.8899], ["Al", 0.4556, 0.4481, 0.7202], ["N", 0.8254, 0.1931, 0.6522], ["Al", 0.019, 0.3266, 0.808], ["Al", 0.1875, 0.6771, 0.7932], ["N", 0.1654, 0.5035, 0.918], ["N", 0.6336, 0.6498, 0.6931], ["O", 0.8395, 0.5231, 0.691], ["N", 0.5238, 0.6866, 0.9136]]}, "structure_after_r2scan": {"lattice_angstrom": [[9.228, 5.328, 0.0], [-9.228, 5.328, 0.0], [0.0, 0.0, 44.78]], "sites_fractional": [["Si", 0.9986, 0.5026, 0.6123], ["Si", 0.1616, 0.833, 0.6118], ["Si", 0.9942, 0.9964, 0.6114], ["Si", 0.1605, 0.3346, 0.6113], ["Si", 0.3333, 0.6631, 0.6129], ["Si", 0.3277, 0.1667, 0.6133], ["Si", 0.4992, 0.4974, 0.6097], ["Si", 0.6663, 0.8357, 0.611], ["Si", 0.4957, 0.9982, 0.6143], ["Si", 0.6637, 0.3335, 0.6123], ["Si", 0.8298, 0.6663, 0.6106], ["Si", 0.8314, 0.1722, 0.6143], ["C", 0.1679, 0.6688, 0.5986], ["C", 0.3302, 0.0003, 0.5993], ["C", 0.1618, 0.1663, 0.5987], ["C", 0.3313, 0.4979, 0.5976], ["C", 0.4978, 0.8331, 0.5989], ["C", 0.4967, 0.3301, 0.5978], ["C", 0.6647, 0.6679, 0.5972], ["C", 0.8316, 0.0035, 0.5984], ["C", 0.662, 0.1659, 0.5991], ["C", 0.8299, 0.4998, 0.598], ["C", 0.9965, 0.8315, 0.597], ["C", 0.9967, 0.3351, 0.5978], ["Si", 0.1673, 0.6672, 0.5562], ["Si", 0.3332, 0.0003, 0.5564], ["Si", 0.1658, 0.1666, 0.5561], ["Si", 0.3327, 0.4998, 0.5556], ["Si", 0.4994, 0.8335, 0.5562], ["Si", 0.4992, 0.3318, 0.5557], ["Si", 0.6666, 0.6672, 0.5553], ["Si", 0.8332, 0.0013, 0.556], ["Si", 0.6655, 0.1662, 0.5565], ["Si", 0.8327, 0.4997, 0.5558], ["Si", 0.9994, 0.8327, 0.5553], ["Si", 0.999, 0.3332, 0.5559], ["C", 0.1667, 0.5, 0.5418], ["C", 0.3333, 0.8333, 0.5418], ["C", 0.1667, 1.0, 0.5418], ["C", 0.3333, 0.3333, 0.5418], ["C", 0.5, 0.6667, 0.5418], ["C", 0.5, 0.1667, 0.5418], ["C", 0.6667, 0.5, 0.5418], ["C", 0.8333, 0.8333, 0.5418], ["C", 0.6667, 1.0, 0.5418], ["C", 0.8333, 0.3333, 0.5418], ["C", 0.0, 0.6667, 0.5418], ["C", 0.0, 0.1667, 0.5418], ["Si", 0.1667, 0.5, 0.4995], ["Si", 0.3333, 0.8333, 0.4995], ["Si", 0.1667, 1.0, 0.4995], ["Si", 0.3333, 0.3333, 0.4995], ["Si", 0.5, 0.6667, 0.4995], ["Si", 0.5, 0.1667, 0.4995], ["Si", 0.6667, 0.5, 0.4995], ["Si", 0.8333, 0.8333, 0.4995], ["Si", 0.6667, 1.0, 0.4995], ["Si", 0.8333, 0.3333, 0.4995], ["Si", 0.0, 0.6667, 0.4995], ["Si", 0.0, 0.1667, 0.4995], ["C", 0.1667, 0.6667, 0.4854], ["C", 0.3333, 0.0, 0.4854], ["C", 0.1667, 0.1667, 0.4854], ["C", 0.3333, 0.5, 0.4854], ["C", 0.5, 0.8333, 0.4854], ["C", 0.5, 0.3333, 0.4854], ["C", 0.6667, 0.6667, 0.4854], ["C", 0.8333, 0.0, 0.4854], ["C", 0.6667, 0.1667, 0.4854], ["C", 0.8333, 0.5, 0.4854], ["C", 0.0, 0.8333, 0.4854], ["C", 0.0, 0.3333, 0.4854], ["Si", 0.1667, 0.6667, 0.4433], ["Si", 0.3333, 0.0, 0.4433], ["Si", 0.1667, 0.1667, 0.4433], ["Si", 0.3333, 0.5, 0.4433], ["Si", 0.5, 0.8333, 0.4433], ["Si", 0.5, 0.3333, 0.4433], ["Si", 0.6667, 0.6667, 0.4433], ["Si", 0.8333, 0.0, 0.4433], ["Si", 0.6667, 0.1667, 0.4433], ["Si", 0.8333, 0.5, 0.4433], ["Si", 0.0, 0.8333, 0.4433], ["Si", 0.0, 0.3333, 0.4433], ["C", 1.0, 0.5, 0.4294], ["C", 0.1667, 0.8333, 0.4294], ["C", 0.0, 0.0, 0.4294], ["C", 0.1667, 0.3333, 0.4294], ["C", 0.3333, 0.6667, 0.4294], ["C", 0.3333, 0.1667, 0.4294], ["C", 0.5, 0.5, 0.4294], ["C", 0.6667, 0.8333, 0.4294], ["C", 0.5, 1.0, 0.4294], ["C", 0.6667, 0.3333, 0.4294], ["C", 0.8333, 0.6667, 0.4294], ["C", 0.8333, 0.1667, 0.4294], ["Si", 1.0, 0.5, 0.3871], ["Si", 0.1667, 0.8333, 0.3871], ["Si", 0.0, 0.0, 0.3871], ["Si", 0.1667, 0.3333, 0.3871], ["Si", 0.3333, 0.6667, 0.3871], ["Si", 0.3333, 0.1667, 0.3871], ["Si", 0.5, 0.5, 0.3871], ["Si", 0.6667, 0.8333, 0.3871], ["Si", 0.5, 1.0, 0.3871], ["Si", 0.6667, 0.3333, 0.3871], ["Si", 0.8333, 0.6667, 0.3871], ["Si", 0.8333, 0.1667, 0.3871], ["C", 0.1667, 0.6667, 0.373], ["C", 0.3333, 0.0, 0.373], ["C", 0.1667, 0.1667, 0.373], ["C", 0.3333, 0.5, 0.373], ["C", 0.5, 0.8333, 0.373], ["C", 0.5, 0.3333, 0.373], ["C", 0.6667, 0.6667, 0.373], ["C", 0.8333, 0.0, 0.373], ["C", 0.6667, 0.1667, 0.373], ["C", 0.8333, 0.5, 0.373], ["C", 0.0, 0.8333, 0.373], ["C", 0.0, 0.3333, 0.373], ["H", 0.1667, 0.6667, 0.3491], ["H", 0.3333, 0.0, 0.3491], ["H", 0.1667, 0.1667, 0.3491], ["H", 0.3333, 0.5, 0.3491], ["H", 0.5, 0.8333, 0.3491], ["H", 0.5, 0.3333, 0.3491], ["H", 0.6667, 0.6667, 0.3491], ["H", 0.8333, 0.0, 0.3491], ["H", 0.6667, 0.1667, 0.3491], ["H", 0.8333, 0.5, 0.3491], ["H", 0.0, 0.8333, 0.3491], ["H", 0.0, 0.3333, 0.3491], ["Si", 0.0024, 0.502, 0.0003], ["Si", 0.168, 0.8344, 0.0007], ["Si", 0.0053, 0.0026, 0.9981], ["Si", 0.1699, 0.3324, 0.0004], ["Si", 0.3388, 0.6676, 0.0006], ["Si", 0.3381, 0.1654, 0.0012], ["Si", 0.504, 0.5001, 0.9993], ["Si", 0.669, 0.8306, 0.9996], ["Si", 0.5029, 0.9955, 0.0012], ["Si", 0.6669, 0.3283, 0.9988], ["Si", 0.833, 0.6662, 1.0], ["Si", 0.835, 0.1702, 0.9987], ["C", 0.1701, 0.6668, 0.014], ["C", 0.337, 0.9984, 0.0144], ["C", 0.1696, 0.1671, 0.0145], ["C", 0.336, 0.4994, 0.0132], ["C", 0.5034, 0.8311, 0.0146], ["C", 0.504, 0.3346, 0.0136], ["C", 0.6671, 0.6658, 0.0146], ["C", 0.836, 0.0015, 0.0117], ["C", 0.6684, 0.1643, 0.0144], ["C", 0.8344, 0.4983, 0.0131], ["C", 0.0011, 0.8345, 0.0135], ["C", 0.003, 0.3342, 0.0131], ["Si", 0.1672, 0.6665, 0.0562], ["Si", 0.334, 0.9997, 0.0564], ["Si", 0.1668, 0.1666, 0.0562], ["Si", 0.3339, 0.4997, 0.056], ["Si", 0.5007, 0.8328, 0.0565], ["Si", 0.5012, 0.3341, 0.0559], ["Si", 0.6664, 0.6663, 0.0562], ["Si", 0.8337, 0.0003, 0.0552], ["Si", 0.667, 0.1662, 0.0562], ["Si", 0.8332, 0.4994, 0.0557], ["Si", 0.0, 0.834, 0.0558], ["Si", 0.0002, 0.3331, 0.0559], ["C", 0.1667, 0.5, 0.0702], ["C", 0.3333, 0.8333, 0.0702], ["C", 0.1667, 1.0, 0.0702], ["C", 0.3333, 0.3333, 0.0702], ["C", 0.5, 0.6667, 0.0702], ["C", 0.5, 0.1667, 0.0702], ["C", 0.6667, 0.5, 0.0702], ["C", 0.8333, 0.8333, 0.0702], ["C", 0.6667, 1.0, 0.0702], ["C", 0.8333, 0.3333, 0.0702], ["C", 0.0, 0.6667, 0.0702], ["C", 0.0, 0.1667, 0.0702], ["Si", 0.1667, 0.5, 0.1125], ["Si", 0.3333, 0.8333, 0.1125], ["Si", 0.1667, 1.0, 0.1125], ["Si", 0.3333, 0.3333, 0.1125], ["Si", 0.5, 0.6667, 0.1125], ["Si", 0.5, 0.1667, 0.1125], ["Si", 0.6667, 0.5, 0.1125], ["Si", 0.8333, 0.8333, 0.1125], ["Si", 0.6667, 1.0, 0.1125], ["Si", 0.8333, 0.3333, 0.1125], ["Si", 0.0, 0.6667, 0.1125], ["Si", 0.0, 0.1667, 0.1125], ["C", 0.1667, 0.6667, 0.1265], ["C", 0.3333, 0.0, 0.1265], ["C", 0.1667, 0.1667, 0.1265], ["C", 0.3333, 0.5, 0.1265], ["C", 0.5, 0.8333, 0.1265], ["C", 0.5, 0.3333, 0.1265], ["C", 0.6667, 0.6667, 0.1265], ["C", 0.8333, 0.0, 0.1265], ["C", 0.6667, 0.1667, 0.1265], ["C", 0.8333, 0.5, 0.1265], ["C", 0.0, 0.8333, 0.1265], ["C", 0.0, 0.3333, 0.1265], ["Si", 0.1667, 0.6667, 0.1687], ["Si", 0.3333, 0.0, 0.1687], ["Si", 0.1667, 0.1667, 0.1687], ["Si", 0.3333, 0.5, 0.1687], ["Si", 0.5, 0.8333, 0.1687], ["Si", 0.5, 0.3333, 0.1687], ["Si", 0.6667, 0.6667, 0.1687], ["Si", 0.8333, 0.0, 0.1687], ["Si", 0.6667, 0.1667, 0.1687], ["Si", 0.8333, 0.5, 0.1687], ["Si", 0.0, 0.8333, 0.1687], ["Si", 0.0, 0.3333, 0.1687], ["C", 1.0, 0.5, 0.1826], ["C", 0.1667, 0.8333, 0.1826], ["C", 0.0, 0.0, 0.1826], ["C", 0.1667, 0.3333, 0.1826], ["C", 0.3333, 0.6667, 0.1826], ["C", 0.3333, 0.1667, 0.1826], ["C", 0.5, 0.5, 0.1826], ["C", 0.6667, 0.8333, 0.1826], ["C", 0.5, 1.0, 0.1826], ["C", 0.6667, 0.3333, 0.1826], ["C", 0.8333, 0.6667, 0.1826], ["C", 0.8333, 0.1667, 0.1826], ["Si", 1.0, 0.5, 0.2249], ["Si", 0.1667, 0.8333, 0.2249], ["Si", 0.0, 0.0, 0.2249], ["Si", 0.1667, 0.3333, 0.2249], ["Si", 0.3333, 0.6667, 0.2249], ["Si", 0.3333, 0.1667, 0.2249], ["Si", 0.5, 0.5, 0.2249], ["Si", 0.6667, 0.8333, 0.2249], ["Si", 0.5, 1.0, 0.2249], ["Si", 0.6667, 0.3333, 0.2249], ["Si", 0.8333, 0.6667, 0.2249], ["Si", 0.8333, 0.1667, 0.2249], ["C", 0.1667, 0.6667, 0.239], ["C", 0.3333, 0.0, 0.239], ["C", 0.1667, 0.1667, 0.239], ["C", 0.3333, 0.5, 0.239], ["C", 0.5, 0.8333, 0.239], ["C", 0.5, 0.3333, 0.239], ["C", 0.6667, 0.6667, 0.239], ["C", 0.8333, 0.0, 0.239], ["C", 0.6667, 0.1667, 0.239], ["C", 0.8333, 0.5, 0.239], ["C", 0.0, 0.8333, 0.239], ["C", 0.0, 0.3333, 0.239], ["H", 0.1667, 0.6667, 0.2629], ["H", 0.3333, 0.0, 0.2629], ["H", 0.1667, 0.1667, 0.2629], ["H", 0.3333, 0.5, 0.2629], ["H", 0.5, 0.8333, 0.2629], ["H", 0.5, 0.3333, 0.2629], ["H", 0.6667, 0.6667, 0.2629], ["H", 0.8333, 0.0, 0.2629], ["H", 0.6667, 0.1667, 0.2629], ["H", 0.8333, 0.5, 0.2629], ["H", 0.0, 0.8333, 0.2629], ["H", 0.0, 0.3333, 0.2629], ["N", 0.6242, 0.6445, 0.8439], ["Al", 0.6878, 0.5117, 0.844], ["Hf", 0.6865, 0.0171, 0.6779], ["O", 0.4813, 0.5659, 0.7482], ["Al", 0.364, 0.9704, 0.8164], ["O", 0.8623, 0.3423, 0.8148], ["N", 0.19, 0.5834, 0.7546], ["Hf", 0.6487, 0.7703, 0.7266], ["O", 0.5646, 0.054, 0.8132], ["N", 0.177, 0.6899, 0.6938], ["N", 0.7817, 0.7187, 0.7547], ["O", 0.7421, 0.1699, 0.8668], ["O", 0.4985, 0.1434, 0.7535], ["Al", 0.1485, 0.0865, 0.8192], ["Al", 0.6955, 0.2903, 0.8855], ["Hf", 0.6218, 0.6157, 0.7854], ["Al", 0.1486, 0.5138, 0.6726], ["O", 0.1564, 0.2491, 0.807], ["Al", 0.667, 0.7171, 0.8842], ["Hf", 0.29, 0.085, 0.7497], ["N", 0.583, 0.3406, 0.8633], ["Al", 0.9007, 0.6107, 0.894], ["O", 0.6735, 0.0192, 0.9199], ["O", 0.3505, 0.6762, 0.9629], ["O", 0.1276, 0.1251, 0.6947], ["O", 0.0086, 0.3897, 0.7007], ["O", 0.7672, 0.9096, 0.8716], ["Al", 0.1577, 0.2435, 0.8825], ["O", 0.1452, 0.8577, 0.7553], ["N", 0.4811, 0.8273, 0.7092], ["Al", 0.0048, 0.731, 0.8257], ["Al", 0.9032, 0.1023, 0.7696], ["Al", 0.0114, 0.4254, 0.7397], ["O", 0.8151, 0.6641, 0.9646], ["O", 0.6767, 0.8391, 0.6484], ["O", 0.8349, 0.1966, 0.9616], ["N", 0.4877, 0.9865, 0.6538], ["N", 0.6299, 0.8102, 0.7943], ["N", 0.3395, 0.6497, 0.652], ["Al", 0.5348, 0.841, 0.9362], ["Al", 0.8237, 0.8226, 0.67], ["Al", 0.0029, 0.6681, 0.6753], ["N", 0.9777, 0.8818, 0.8132], ["O", 0.3222, 0.2933, 0.7451], ["O", 0.6579, 0.3003, 0.9632], ["Al", 0.9823, 0.9933, 0.7152], ["Hf", 0.7905, 0.8878, 0.8265], ["Al", 0.836, 0.4547, 0.7893], ["O", 0.1882, 0.1272, 0.8584], ["N", 0.7679, 0.6548, 0.9057], ["O", 0.535, 0.3527, 0.6998], ["N", 0.804, 0.941, 0.7011], ["Hf", 0.4023, 0.1916, 0.8834], ["N", 0.8667, 0.1001, 0.814], ["O", 0.1754, 0.3265, 0.9623], ["O", 0.3673, 0.8415, 0.7856], ["Hf", 0.2539, 0.4118, 0.7707], ["Hf", 0.2747, 0.7805, 0.7319], ["O", 0.1694, 0.8262, 0.9645], ["O", 0.1466, 0.8347, 0.649], ["Al", 0.2372, 0.2728, 0.6723], ["O", 0.6815, 0.1873, 0.702], ["N", 0.2819, 0.2575, 0.9127], ["O", 0.98, 0.1972, 0.8977], ["O", 0.2815, 0.4206, 0.8697], ["Hf", 0.1896, 0.6911, 0.9382], ["O", 0.8228, 0.6686, 0.6484], ["Al", 0.7414, 0.1636, 0.8275], ["Hf", 0.3906, 0.5621, 0.8398], ["Al", 0.4673, 0.6006, 0.6705], ["Al", 0.5669, 0.9339, 0.7849], ["O", 0.657, 0.8132, 0.9625], ["N", 0.0233, 0.2988, 0.7655], ["O", 0.5523, 0.1797, 0.9107], ["N", 0.3044, 0.0122, 0.7056], ["O", 0.1588, 0.3456, 0.6485], ["O", 0.0174, 0.51, 0.9628], ["Al", 0.3624, 0.8098, 0.6744], ["Al", 0.1925, 0.1688, 0.9484], ["O", 0.1831, 0.5061, 0.8131], ["Hf", 0.2908, 0.8087, 0.8742], ["O", 0.2871, 0.0686, 0.8001], ["O", 0.3749, 0.8334, 0.9149], ["O", 0.0278, 0.0271, 0.9619], ["O", 0.5104, 0.4951, 0.6462], ["Al", 0.1524, 0.9845, 0.6728], ["N", 0.0003, 0.5105, 0.6499], ["N", 0.0128, 0.0227, 0.7549], ["O", 0.8841, 0.6084, 0.853], ["O", 0.6628, 0.343, 0.6499], ["O", 0.9849, 0.9713, 0.6477], ["O", 0.9866, 0.8372, 0.6928], ["O", 0.507, 0.5118, 0.9618], ["O", 0.3323, 0.1604, 0.9654], ["Al", 0.8533, 0.3569, 0.6743], ["O", 0.8603, 0.4186, 0.9037], ["O", 0.8205, 0.3777, 0.753], ["O", 0.7119, 0.0627, 0.759], ["N", 0.3127, 0.1637, 0.6524], ["O", 0.4132, 0.4775, 0.8016], ["O", 0.7034, 0.4893, 0.8041], ["Al", 0.9704, 0.842, 0.7681], ["O", 0.5173, 0.9835, 0.9644], ["Al", 0.6747, 0.4991, 0.6749], ["Al", 0.6752, 0.1982, 0.7422], ["Al", 0.6325, 0.1436, 0.9439], ["Hf", 0.3521, 0.4873, 0.9269], ["O", 0.9966, 0.6232, 0.7939], ["Al", 0.6799, 0.661, 0.9416], ["Hf", 0.471, 0.1528, 0.6809], ["O", 0.3325, 0.4414, 0.693], ["O", 0.193, 0.7858, 0.829], ["Hf", 0.9842, 0.355, 0.9301], ["O", 0.3706, 0.0097, 0.8588], ["O", 0.4018, 0.7446, 0.852], ["O", 0.0952, 0.7146, 0.898], ["Al", 0.7928, 0.0644, 0.8902], ["Al", 0.4542, 0.4352, 0.7201], ["N", 0.822, 0.1838, 0.6522], ["Al", 0.02, 0.3089, 0.8079], ["Al", 0.1876, 0.6602, 0.7935], ["N", 0.1755, 0.505, 0.9168], ["N", 0.6303, 0.6376, 0.6931], ["O", 0.8366, 0.5124, 0.691], ["N", 0.5287, 0.6801, 0.9135]]}, "definitions": "The barrier for holes is the channel's valence edge less the insulator's, and that for electrons is the insulator's conduction edge less the channel's. By our own rule, the glass's valence edge passes over one filled level for every 20 anions, which in oxides usually puts it 0.2 to 0.7 eV under the highest, and with nitrogen can put it further. Its conduction edge passes over up to as many empty levels that are spread over fewer than ten atoms.", "run_times": ["r²SCAN and HSE06 on the channel's crystal (8 atoms): 8 s on 16 vCPUs (Intel Xeon).", "melt, quench and vibrations of the glass with PET-MAD, 6 runs (122 atoms): 1,788 to 2,610 s each on 4 vCPUs (AMD EPYC, Intel Xeon).", "r²SCAN relaxation of the glass in the DFT code, 6 runs (122 atoms): 153 to 693 s each on 16 vCPUs (AMD EPYC).", "levels of the glass in the DFT code, once with HSE06 and twice with dielectric-dependent PBE0, 6 runs (122 atoms): 315 to 506 s each on 16 vCPUs (AMD EPYC).", "melt and quench of the insulator on the channel with PET-MAD, 10 runs (293 atoms): 1,330 to 4,044 s each on 16 vCPUs (AMD EPYC).", "r²SCAN relaxation of the stack in the DFT code, 10 runs (389 atoms): 214 to 770 s each on 16 vCPUs (AMD EPYC, Intel Xeon)."]}